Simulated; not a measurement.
{"formula": "Cu4O(SeO3)3", "space_group": "P-1", "property": "magnetic ground state among collinear orders", "method": {"name": "r²SCAN+U (U = 3 eV on Cu)", "program": "dft", "known_error": "It can choose the wrong order, or give one to a crystal that really has none, and on three antiferromagnets of divalent Cu in our tests, r²SCAN with a U made the strongest coupling 1.3 to 1.9 times the measured one. Its competing phases and elements may have used one too. Put on one zero, their energies agreed within 0.13 meV per atom in nine of ten, but about one magnetic run in fifty ended in another state."}, "notes": ["The moments are spins alone, and a site's is that within a sphere whose radius is about 0.4 of its atom's shortest bond.", "A label such as Cu1 counts that element's sites, in the structure's order.", "In our tests on ten oxides and oxychlorides of divalent Cu, the gap in r²SCAN with a U missed measured ones by 0.4 eV on average, and was from 1.0 too narrow to 0.4 too wide."], "caution": "Some of these results are doubtful; see the notes after them.", "values": {"magnetic_order": "antiferromagnetic", "kind_of_order_is_decided_in_this_method": true, "net_moment_μB_per_formula_unit": 0.0, "site_moments_μB": {"Cu1": [0.71, -0.71], "Cu2": [0.7, -0.7], "Cu3": [0.7, -0.7], "Cu4": [0.71, -0.71], "O1": [0.04, -0.04], "O2": [0.33, -0.33], "O3": [0.05, -0.05], "O4": [0.03, -0.03], "O5": [0.08, -0.08], "O6": [0.07, -0.07], "O7": [0.04, -0.04], "O8": [0.05, -0.05]}, "list_of_orders": [{"order": "the ground state's order (spins opposed in none of the Cu3–Cu3 pairs at 2.81 Å, all of the Cu3–Cu4 pairs at 2.99 Å, all of the Cu2–Cu2 pairs at 3.23 Å, all of the Cu1–Cu1 pairs at 3.25 Å and none of the Cu1–Cu4 pairs at 3.34 Å)", "energy_meV_per_magnetic_atom": -8.4}, {"order": "spins opposed in none of the Cu3–Cu3 pairs at 2.81 Å, all of the Cu3–Cu4 pairs at 2.99 Å, none of the Cu2–Cu2 pairs at 3.23 Å, all of the Cu1–Cu1 pairs at 3.25 Å and all of the Cu1–Cu4 pairs at 3.34 Å", "energy_meV_per_magnetic_atom": -7.6}, {"order": "spins opposed in none of the Cu3–Cu3 pairs at 2.81 Å, all of the Cu3–Cu4 pairs at 2.99 Å, none of the Cu2–Cu2 pairs at 3.23 Å, none of the Cu1–Cu1 pairs at 3.25 Å and all of the Cu1–Cu4 pairs at 3.34 Å", "energy_meV_per_magnetic_atom": -6.8}, {"order": "spins opposed in all of the Cu3–Cu3 pairs at 2.81 Å, all of the Cu3–Cu4 pairs at 2.99 Å, none of the Cu2–Cu2 pairs at 3.23 Å, none of the Cu1–Cu1 pairs at 3.25 Å and all of the Cu1–Cu4 pairs at 3.34 Å", "energy_meV_per_magnetic_atom": -6.6}, {"order": "parallel spins", "energy_meV_per_magnetic_atom": 0}]}, "structure": {"cell": {"a": 7.996, "b": 8.23, "c": 8.379, "alpha": 77.36, "beta": 65.38, "gamma": 81.04}, "sites": [["Cu", "2i", 0.0129, 0.3744, 0.1742], ["Cu", "2i", 0.1026, 0.1615, 0.4809], ["Cu", "2i", 0.1795, 0.5491, 0.3918], ["Cu", "2i", 0.4121, 0.4418, 0.7389], ["Se", "2i", 0.1029, 0.2105, 0.8327], ["Se", "2i", 0.337, 0.8133, 0.5263], ["Se", "2i", 0.4489, 0.2819, 0.1178], ["O", "2i", 0.0186, 0.6406, 0.0414], ["O", "2i", 0.0307, 0.3854, 0.3943], ["O", "2i", 0.0373, 0.7919, 0.2713], ["O", "2i", 0.1278, 0.9206, 0.5713], ["O", "2i", 0.265, 0.6571, 0.7096], ["O", "2i", 0.2769, 0.323, 0.664], ["O", "2i", 0.2862, 0.3272, 0.0296], ["O", "2i", 0.3542, 0.1365, 0.2968], ["O", "2i", 0.3563, 0.7089, 0.3617], ["O", "2i", 0.411, 0.4619, 0.211]], "relaxed_in": "r²SCAN+U (U = 3 eV on Cu)", "starting_structure": "a calculated one from the Materials Project"}, "ground_state": {"method": "r²SCAN+U", "program": "dft", "energy_above_hull_meV_per_atom": 0}, "notes_on_the_results": {"notes": ["By their coarse meshes of k-points, the list's energies can be several meV off.", "Spins are parallel out to 2.81 Å, and opposed in all of the Cu3–Cu4 pairs at 2.99 Å and in none of the Cu2–Cu3 pairs at 3.05 Å.", "This is the lowest state found from 52 collinear starts. The list's distances and energies, per Cu, are from rougher runs with fewer k-points, on the structure relaxed from parallel spins. With the full k-points, and relaxed only where that promised a gain, this state lies 8.4 meV per Cu below parallel spins. Relaxing this order promised next to no gain, so its structure is the one to which the parallel start relaxed. The list leaves out further states, from −6.7 up.", "The electrons with a U may settle in several states, and this is the lowest that a search found in this cell."]}}